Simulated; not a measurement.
{"film": "amorphous In₂O₃", "defect": "one H in an oxygen vacancy", "method": "Plane-wave PAW DFT in VASP 6.6.1, with the potentials In_d, Ga_d_GW, Zn, O and H, at 450 eV, in a periodic amorphous cell of about 72 metal atoms, made self-consistent at the one k-point (¼, ¼, ¼). Each run begins with a rough one in PBEsol, which in a charged cell gives a BRMIX warning, as it starts from neutral atoms. Every run is a single point at a structure that r²SCAN relaxed in our DFT code, in a cell that a learned potential had quenched. A defect's structure is a minimum from a search about one site. It needn't be the lowest there, nor its charge the stable one. The cell has one defect for about 100 O, and a uniform background cancels any charge. Its O are matched to the perfect film's by the least movement, which also names any vacant site, and a distance from the defect is from the nearest of that site and its H. r²SCAN and LAK are meta-GGAs, and HSE06 is a screened hybrid. A quadrupole coupling, as NMR sees it, is C_Q = eQV_zz/h, where V_zz is the largest principal value in size of the electric field gradient at the nucleus, with the atoms at rest and no spin. η is that tensor's asymmetry, from 0 to 1, and near 1 the sign of C_Q means little. Q is 2.85783 for ²H, −25.58 for ¹⁷O, 772 for ¹¹⁵In, 107 for ⁷¹Ga and 122 for ⁶⁷Zn, in mb (Pyykkö, Mol. Phys. 116, 1328, 2018), the last good to 8%. The cores are frozen, so their polarisation is left out. The atoms described are any H, any hydroxyl's O, the nearest metal to any H on metal and, where electrons are trapped, the nearby metal or pair of metals whose spheres gain most s electrons in r²SCAN. Beside an H, those must also match the metals that hold the electrons in our DFT code. If that leaves no O or no metal, the most changed one is added, which is that within 4 Å whose 1s level the defect moves most, up or down. In, Ga and Zn count as bonded to O within 2.65, 2.35 and 2.5 Å, and to H within 2.45, 2.2 and 2.25, and H to O within 1.3.", "film's_making": "The film is modelled by 7 cubic, periodic and stoichiometric cells of 180 atoms, with no surface and no hydrogen of their own. A learned potential cooled each from a melt, at 30 K/ps from 1,900 to 700 K, at no pressure. Most compositions were cooled more slowly, but those like this one then tend to crystallise. 5 more of this film's cells were dropped for beginning to crystallise. r²SCAN relaxed the cells to zero pressure, though a cube keeps a shear stress of about 1 GPa, and aged them: it put a vacancy (neutral, and +2) or a proton at each O, or a hydride beside each metal atom, relaxed, undid that and relaxed again, and kept any form that was over 0.04 eV lower with no O–O or metal–metal bond. A wider search can still find lower ones. A sputtered or ALD film isn't made so, and its structure may differ.", "known_errors": "Against PySCF's r²SCAN with all electrons in 11 small molecules, the gradients at In, Ga and Zn were on average 10 to 12% too small with the usual potentials, and 2 to 4% with semicore ones, which free the next s and p shells. With either they were about 4% too small at O, and 3% too large at H. In four cells of amorphous InGaZnO₄, semicore potentials raised In's by 10%, Ga's by 9% and Zn's by 4%. No value here is corrected for that. In five defects' cells with the usual potentials, a cutoff of 600 eV or four k-points moved an element's in r²SCAN by under 1% on average. No larger cell was tried, and no second code has repeated a film.", "lab_check": "Against seven measured couplings of Zn, Ga and O in crystalline oxides and hydroxides, r²SCAN's median miss was 20%, which misses our bar of 15%, LAK's 20% and HSE06's 18%. r²SCAN's were 20 to 26% too small at three Ga, 43% at the one Zn, and up to 17% too large at three O. With semicore potentials, which we tried afterwards, its median miss was 18%. We found none at In or H, or in a film.", "series": "Quadrupole couplings: single H atoms in oxygen vacancies in amorphous In₂O₃", "cell": {"name": "cell 3, site 153", "atoms_with_no_defect": "In72 O108", "side_Å": 13.46, "film's_density_g/cm³": 6.77}, "charge": "+1", "hydrogen_is": "H on metal", "metals_about_the_vacant_site_in_the_perfect_film": "In4", "atoms_within_4_Å_of_the_defect_or_described_below,_by_their_numbers_in_this_cell,_xyz_in_Å": "the vacant site: -0.11 -0.04 -0.32; H 179: 0.00 0.00 0.00; In 65: 0.57 1.57 -0.60; In 52: 1.28 -0.68 1.72; O 155: 1.49 0.22 -2.24; O 83: -1.65 -1.61 1.01; O 154: 0.80 1.27 2.09; In 26: -0.12 -1.21 -2.66; O 106: -2.28 1.50 0.94; O 177: 2.79 -0.95 0.08; O 113: 0.88 -2.72 -1.60; O 90: -0.43 2.40 -2.36; O 169: -2.09 -1.93 -2.12; O 136: 0.92 -2.72 1.61; In 49: -0.98 2.41 2.22; O 167: -3.20 0.84 -1.56; O 119: -0.27 3.46 0.22; In 69: -2.96 -0.23 1.88; O 156: 2.49 2.40 -0.75; In 2: 2.76 -1.80 -1.87; O 171: -0.85 0.30 -4.02; In 3: -2.72 -2.83 -0.24; O 126: 0.15 -1.25 3.72; In 19: -1.01 -2.78 2.67", "about_this_form": ["The film doesn't go back once this defect is undone, so its changes include a lasting rearrangement."], "nuclei": [{"nucleus": "²H of atom 179", "is": "an H on metal", "neighbours_(and_how_many_O_each_metal_has)": "In at 1.78 Å (4 O), In at 2.25 Å (5 O); nearest O at 2.52 and 2.58 Å", "C_Q_MHz": {"r²SCAN": 0.046, "LAK": 0.048, "HSE06": 0.047}, "η": {"r²SCAN": 0.37, "LAK": 0.37, "HSE06": 0.38}}, {"nucleus": "¹⁷O of atom 106", "is": "the most changed O within 4 Å", "neighbours_(and_how_many_O_each_metal_has)": "In at 2.04 Å (6 O), In at 2.05 Å (5 O), In at 2.09 Å (5 O)", "from_the_defect_Å": 2.89, "in_the_perfect_film": "In at 2.15 Å (6 O), In at 2.15 Å (5 O), In at 2.20 Å (5 O), In at 2.34 Å (6 O)", "moved_from_there_Å": 0.76, "in_the_perfect_film_in_r²SCAN": {"C_Q_MHz": 1.77, "η": 0.75}, "C_Q_MHz": {"r²SCAN": 4.67, "LAK": 4.3, "HSE06": 4.95}, "η": {"r²SCAN": 0.28, "LAK": 0.28, "HSE06": 0.28}}, {"nucleus": "¹¹⁵In of atom 65", "is": "the nearest metal to an H on metal", "neighbours": "O at 2.10, 2.18, 2.22 and 2.32 Å; H at 1.78 Å; nearest metal In at 3.27 Å", "from_the_defect_Å": 1.77, "in_the_perfect_film": "O at 2.10, 2.13, 2.17, 2.19, 2.34 and 2.59 Å; nearest metal In at 3.17 Å", "moved_from_there_Å": 0.57, "in_the_perfect_film_in_r²SCAN": {"C_Q_MHz": -259, "η": 0.67}, "C_Q_MHz": {"r²SCAN": -317, "LAK": -315, "HSE06": -332}, "η": {"r²SCAN": 0.22, "LAK": 0.22, "HSE06": 0.22}}], "other_atoms_within_4_Å": {"columns": "the atom (and its neighbours), its distance from the defect in Å, C_Q in MHz in the perfect film in r²SCAN, the same here in r²SCAN, LAK and HSE06, and η here in r²SCAN", "rows": ["In 52 (5 O and 1 H, was 5 O) 2.25 -228 -329 -328 -346 0.25", "O 155 (In5, was In4) 2.51 5.52 2.83 2.73 2.98 0.78", "O 83 (In3) 2.52 5.66 3.46 3.27 3.61 0.49", "O 154 (In3, was In4) 2.58 -3.22 -3.69 -3.42 -3.93 0.95", "In 26 (5 O, was 6 O) 2.62 -130 301 298 317 0.22", "O 177 (In3) 2.95 4.87 5.34 4.95 5.62 0.53", "O 113 (In3) 3.13 4.08 4.62 4.25 4.91 0.55", "O 90 (In4) 3.20 -1.86 1.91 1.77 2.06 0.83", "O 169 (In4) 3.28 -2.18 -1.75 -1.64 -1.87 0.83", "O 136 (In4) 3.29 -1.64 2.17 2.04 2.29 0.77", "In 49 (6 O, was 5 O) 3.42 -230 345 343 362 0.19", "O 167 (In3, was In4) 3.44 2.78 5.12 4.68 5.41 0.11", "O 119 (In4) 3.48 1.52 2.61 2.41 2.84 0.60", "In 69 (5 O, was 6 O) 3.51 -237 133 130 140 0.70", "O 156 (In4) 3.54 -2.54 -1.93 -1.80 -2.07 0.61", "In 2 (6 O) 3.70 203 240 237 251 0.11", "O 171 (In4) 3.79 1.62 1.82 1.65 1.94 0.43", "In 3 (5 O) 3.82 122 142 141 150 0.75", "O 126 (In4, was In3) 3.92 2.54 1.83 1.71 1.91 0.38", "In 19 (6 O) 3.99 -122 121 120 129 0.17"]}, "run_times": ["r²SCAN ground state, with core levels and field gradients, in VASP, 2 runs (180 atoms): 461 to 699 s each on 16 vCPUs (AMD EPYC, Intel Xeon).", "LAK ground state, with core levels and field gradients, in VASP (180 atoms): 770 s on 16 vCPUs (AMD EPYC).", "HSE06 ground state, with core levels and field gradients, in VASP (180 atoms): 2,651 s on 16 vCPUs (Intel Xeon)."]}